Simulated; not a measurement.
{"kind": "a ferroelectric domain wall in a random alloy", "material": "Pb₀.₈₃₃Ca₀.₁₆₇TiO₃", "phase": "the tetragonal perovskite (P4mm), whose non-polar parent is cubic", "condition": "on its own relaxed lattice", "wall": "180° wall on (100)", "method": "Plane-wave PAW DFT at 0 K, with no applied field and no zero-point energy, in the DFT code, whose builds are named with the runs below. The main method is r²SCAN+rVV10, on whose forces the structures were relaxed. The periodic cell has 180 sites and two walls, and is 35 Å long. It holds one random arrangement (number 1), with the guests spread evenly over the planes, and its lattice is the single domain's, relaxed in the host's shape. The wall's energy is the mean of four walls, from two cells in which the domains have changed places, so that the alloy's local preference for either domain cancels. One wall was then put at four places, 3.8 Å apart, which climbing elastic bands join, with the wall held flat, so that all the rows of atoms in one plane reverse together. A wall that moves row by row meets lower barriers. The learned potential PET-MAD proposed starts and steps. It relaxed 6 shaken copies of each single domain, 11 of each place of the wall and several starting paths for each band, and DFT tried the lowest. A copy of a single domain in which a row had reversed wasn't counted, though in a rich alloy one can be lower. The values in r²SCAN, PBEsol, LDA and HSE06 are single points on the main method's structures, which tend to agree better than separate relaxations would. In one test such points' barriers in the LDA and HSE06 changed by 15 mJ/m² with the cell's length, or about a fifth of a typical 180° wall's. The DFT code's energies are on a shifted 3×3×1 k-mesh, where the relaxations and the images of the bands had 2×2×1, at a cutoff of 540 eV (510 in HSE06). Its search for lower electronic states was on for each of those points, which were closed shells, without spin.", "numerical_checks": "One arrangement in a small cell is only a sample. Along one series of AlScN the wall's energy strayed from a smooth trend by up to about 20%. Barriers hold only for the cell that is named, since in AlN eight lone defects' effects on one changed by 100% of their mean size, on average, in a cell of twice the area.", "series": ["The 180° wall on (100), in PbTiO₃ alloyed with Ca, in arrangement 1, changing the share of its Pb that is replaced", "The 180° wall on (100), in PbTiO₃ with about 17% of its Pb replaced, in arrangement 1, changing the guests"], "lab_check": "No measured barrier or binding energy was found, nor any directly measured wall energy, so those are unchecked. The check on walls' widths was missed. In the main method PbTiO₃'s 90° wall has a width 2ξ of 3.5 Å, against 10 to 15 Å imaged at room temperature (65 to 77% less), and its energy of 70 mJ/m² is 40% above an estimate from those images (both as quoted in arXiv:cond-mat/0109257). Its 180° wall on SrTiO₃'s lattice goes from −90% to +90% in 1.4 cells, against 2 to 3 (arXiv:2209.01912). BaTiO₃'s 90° wall couldn't be compared, since its unstrained tetragonal phase is unstable at 0 K. PbTiO₃'s c/a is 1.086 in the main method and 1.167 in plain r²SCAN, against 1.064 at room temperature (2 and 10% more; doi:10.1107/S2052520616005114). Fe paired with an oxygen vacancy pins walls more than Nb does, as the hardening of PZT suggests (PMC5458888).", "wall_energy_mJ_per_m2": {"r²SCAN+rVV10": 237, "r²SCAN": 240, "PBEsol": 220, "LDA": 245, "HSE06": 258}, "mean_barrier_of_the_three_steps_in_both_directions_mJ_per_m2": {"r²SCAN+rVV10": 183, "r²SCAN": 189, "PBEsol": 182, "LDA": 197, "HSE06": 212}, "agreement": "The methods agree on the sign of the wall's energy, and span 15% of the largest value. The methods agree on the sign of the mean barrier to one step of the wall, and span 14% of the largest value.", "frame": "The wall lies in the xy plane, with the domain A above it and B below, and a step moves it upwards, so that B grows. From the non-polar parent, A's cations are shifted against its anions towards +x, and B's towards −x, and at a 90° wall both towards +z as well. A row is a line of atoms along x.", "steps": [{"band": 1, "cations_in_the_rows_that_reverse": {"Pb": 7, "Ti": 4, "Ca": 1}, "barrier_upwards_and_downwards_eV": {"r²SCAN+rVV10": [0.794, 0.731], "r²SCAN": [0.818, 0.754], "PBEsol": [0.791, 0.706], "LDA": [0.857, 0.766], "HSE06": [0.915, 0.86]}}, {"band": 2, "cations_in_the_rows_that_reverse": {"Pb": 6, "Ca": 2, "Ti": 4}, "barrier_upwards_and_downwards_eV": {"r²SCAN+rVV10": [0.769, 0.76], "r²SCAN": [0.795, 0.784], "PBEsol": [0.784, 0.769], "LDA": [0.871, 0.834], "HSE06": [0.918, 0.88]}}, {"band": 3, "cations_in_the_rows_that_reverse": {"Pb": 6, "Ca": 2, "Ti": 4}, "barrier_upwards_and_downwards_eV": {"r²SCAN+rVV10": [0.667, 0.749], "r²SCAN": [0.686, 0.77], "PBEsol": [0.664, 0.733], "LDA": [0.701, 0.773], "HSE06": [0.754, 0.843]}}], "in_r²SCAN+rVV10": {"lattice_Å": {"a": 3.849, "c": 4.237}, "shift_between_the_domains_as_a_share_of_the_pure_host's": 1.056, "wall's_area_in_the_cell_Å2": 65.2, "pure_host's_wall_energy_mJ_per_m2": 222, "bonds_and_charges": {"about": "An ion's neighbours are the counter-ions within 1.27 times the mean of its three shortest bonds.", "in_a_single_domain": {"Pb": {"ions_by_number_of_neighbours": {"8": 28, "9": 2}, "shortest_mean_longest_bond_Å": [2.42, 2.653, 3.142], "least_and_most_Bader_charge": [1.41, 1.44]}, "O": {"least_and_most_Bader_charge": [-1.29, -1.19]}, "Ca": {"ions_by_number_of_neighbours": {"8": 6}, "shortest_mean_longest_bond_Å": [2.387, 2.531, 2.933], "least_and_most_Bader_charge": [1.62, 1.63]}, "Ti": {"ions_by_number_of_neighbours": {"5": 36}, "shortest_mean_longest_bond_Å": [1.761, 1.923, 1.986], "least_and_most_Bader_charge": [2.29, 2.3]}}, "within_2.9_Å_of_the_walls": {"Pb": {"ions_by_number_of_neighbours": {"12": 6}, "shortest_mean_longest_bond_Å": [2.489, 2.825, 3.157], "least_and_most_Bader_charge": [1.43, 1.44]}, "O": {"least_and_most_Bader_charge": [-1.29, -1.2]}, "Ca": {"ions_by_number_of_neighbours": {"8": 1, "9": 1}, "shortest_mean_longest_bond_Å": [2.454, 2.59, 2.849], "least_and_most_Bader_charge": [1.63, 1.64]}, "Ti": {"ions_by_number_of_neighbours": {"5": 16}, "shortest_mean_longest_bond_Å": [1.778, 1.923, 1.999], "least_and_most_Bader_charge": [2.3, 2.31]}}}}, "gap_on_the_k-mesh,_which_misses_Γ,_in_a_single_domain_and_with_the_walls_eV": {"r²SCAN+rVV10": [2.42, 2.43], "HSE06": [3.32, 3.32]}, "structure_in_r²SCAN+rVV10": {"about": "The atoms within 2.9 Å of the plane where the domains were joined, in Å.", "cell": [[8.473, 0.0, 0.0], [0.0, 7.698, 0.0], [-0.022, 0.0, 34.672]], "atoms": ["Ti 1.901 5.750 -1.875", "O 0.126 5.629 -1.698", "O 2.173 0.016 -1.932", "Ti 1.903 1.991 -1.876", "O 0.127 2.103 -1.698", "O 2.321 3.866 -1.878", "Ti 6.156 5.803 -1.898", "O 4.373 5.870 -1.968", "O 6.587 0.017 -1.845", "Ti 6.154 1.936 -1.897", "O 4.371 1.858 -1.965", "O 6.456 3.866 -1.989", "Pb -0.066 0.031 -0.019", "O 2.278 5.865 0.009", "Ca -0.316 3.874 0.050", "O 2.270 1.857 0.010", "Pb 3.967 0.029 -0.084", "O 6.278 5.646 0.009", "Pb 4.243 3.885 0.091", "O 6.285 2.077 0.008", "Ti 2.237 5.739 1.944", "O -0.182 5.854 1.806", "O 2.072 0.015 2.012", "Ti 2.237 2.006 1.944", "O -0.182 1.877 1.809", "O 1.700 3.866 1.786", "Ti 6.500 5.810 1.931", "O 4.014 5.507 2.095", "O 6.100 0.017 1.869", "Ti 6.498 1.931 1.931", "O 4.015 2.224 2.095", "O 6.324 3.866 1.989"]}, "run_times": ["r²SCAN+rVV10 relaxation of the unit cell, with starts or steps proposed by the learned potential PET-MAD, and its Berry phases (5 atoms): 31 s on 8 vCPUs (AMD EPYC).", "r²SCAN+rVV10 relaxations and elastic bands of a clean wall in the DFT code, with starts or steps proposed by the learned potential PET-MAD (45 atoms): 1,004 s on 8 vCPUs (AMD EPYC).", "r²SCAN+rVV10 single points, with a search for lower electronic states (45 atoms): 272 s on 8 vCPUs (AMD EPYC).", "r²SCAN+rVV10 relaxations of the alloy's two single domains, in the DFT code, with starts or steps proposed by the learned potential PET-MAD (180 atoms): 386 s on 16 vCPUs (AMD EPYC 9R45).", "r²SCAN+rVV10 relaxations of the alloy with the wall at one place, in the DFT code, with starts or steps proposed by the learned potential PET-MAD, 5 runs (180 atoms): 241 to 559 s each on 16 vCPUs (AMD EPYC, Intel Xeon, Intel Xeon Platinum 8488C).", "r²SCAN+rVV10 elastic bands of one step of the wall, in the DFT code, with starts or steps proposed by the learned potential PET-MAD, 3 runs (180 atoms): 1,305 to 4,288 s each on 16 vCPUs (AMD EPYC, Intel Xeon).", "r²SCAN+rVV10 elastic band in the DFT code, repeated with more images, with starts or steps proposed by the learned potential PET-MAD, 4 runs (180 atoms): 1,340 to 2,412 s each on 16 vCPUs (AMD EPYC, Intel Xeon).", "r²SCAN+rVV10 single points, with a search for lower electronic states (180 atoms): 4,006 s on 16 vCPUs (AMD EPYC 9755).", "r²SCAN single points, with a search for lower electronic states (180 atoms): 4,087 s on 16 vCPUs (AMD EPYC 9755).", "PBEsol single points, with a search for lower electronic states (180 atoms): 1,582 s on 16 vCPUs (AMD EPYC 9755).", "LDA single points, with a search for lower electronic states (180 atoms): 1,968 s on 16 vCPUs (AMD EPYC 9755).", "HSE06 single points, with a search for lower electronic states (180 atoms): 458 s on one H100."]}